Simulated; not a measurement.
{"formula": "Li2PbO3", "space_group": "C2/c", "property": "dielectric response", "method": {"name": "r²SCAN perturbation theory, at 0 K", "program": "dft", "known_error": "In our tests of r²SCAN on salts of Pb or Bi, without spin–orbit coupling, the static permittivity was typically 17% from the measured one and up to 68% (12 crystals), and no electronic permittivity under 10 was compared with a measurement."}, "notes": ["The indices and the reflectance, at normal incidence, hold well below the gap and above the vibrations, and the polarisability is by Clausius and Mossotti's relation. A single permittivity is a mean over directions, and the single index and the reflectance follow from the mean electronic permittivity. The principal indices are listed lowest first, and the birefringence is their spread.", "Tensors have x along a and y in the plane of a and b, and a Born tensor is that of the atom at its site's listed position, with a row for each direction of the field. An element's sites are numbered in the structure's order.", "The listed frequencies are harmonic, at Γ and transverse, with each degenerate set given once. Stability away from Γ wasn't calculated.", "The remaining notes are on the crystal's structure and ground state.", "The gap in r²SCAN is typically 20 to 30% too narrow, by our tests."], "values": {"static_permittivity": 39.0, "electronic_permittivity": 4.25, "ionic_permittivity": 34.7, "refractive_index": 2.06, "principal_refractive_indices": [1.931, 2.124, 2.126], "birefringence": 0.196, "reflectance_below_the_gap": 0.12, "electronic_polarisability_Å3_per_formula_unit": 8.07, "static_permittivity_tensor": [[43.6, 0, 2.3], [0, 49.4, 0], [2.3, 0, 23.8]], "electronic_permittivity_tensor": [[4.51, 0, -0.01], [0, 4.52, 0], [-0.01, 0, 3.73]], "born_charges_e": [{"site": "Li1", "mean": 1.27, "tensor": [[1.23, 0.17, 0.04], [0.17, 1.04, -0.07], [0.01, -0.02, 1.53]]}, {"site": "Li2", "mean": 1.02, "tensor": [[1.23, 0, 0.01], [0, 1.22, 0], [0, 0, 0.61]]}, {"site": "Li3", "mean": 1.27, "tensor": [[1.09, 0.09, -0.02], [0.09, 1.19, -0.02], [0, 0, 1.53]]}, {"site": "Pb1", "mean": 3.78, "tensor": [[4.36, 0, 0.03], [0, 4.37, 0], [-0.02, 0, 2.6]]}, {"site": "Pb2", "mean": 3.77, "tensor": [[4.35, 0, -0.03], [0, 4.37, 0], [0.02, 0, 2.6]]}, {"site": "O1", "mean": -2.05, "tensor": [[-1.73, 0.04, 0.12], [-0.01, -2.7, -0.01], [0.26, 0, -1.71]]}, {"site": "O2", "mean": -2.1, "tensor": [[-2.48, -0.41, -0.08], [-0.41, -2.01, 0.12], [-0.14, 0.24, -1.79]]}, {"site": "O3", "mean": -2.05, "tensor": [[-2.46, -0.41, -0.04], [-0.46, -1.99, 0.08], [-0.13, 0.21, -1.7]]}], "infrared_active_frequencies_cm-1": [54, 84, 85, 115, 117, 119, 153, 173, 173, 176, 191, 196, 196, 208, 230, 233, 269, 309, 318, 321, 326, 331, 353, 381, 394, 413, 422, 439, 444, 457, 469, 481, 486, 494, 522, 570], "permittivity_that_each_adds": [0.18, 3.61, 9.35, 0.81, 3.57, 6.18, 0.72, 0.09, 0.64, 0.23, 0.18, 1.98, 0.94, 0.93, 0.27, 1.15, 0.94, 0.03, 0.04, 0.08, 0.01, 0.12, 1.11, 0.07, 0.3, 0.33, 0.48, 0.05, 0.24, 0.05, 0.0, 0.01, 0.0, 0.01, 0.0, 0.0], "other_optical_frequencies_cm-1": [38, 50, 63, 92, 155, 160, 170, 173, 185, 189, 192, 202, 211, 225, 250, 303, 316, 319, 327, 330, 337, 382, 384, 417, 426, 436, 454, 469, 483, 490, 516, 522, 559], "highest_polar_longitudinal_frequency_cm-1": 592}, "structure": {"cell": {"a": 5.478, "b": 9.491, "c": 10.162, "beta": 100.23}, "sites": [["Li", "4c", 0.25, 0.25, 0], ["Li", "4e", 0, 0.5849, 0.25], ["Li", "8f", 0.2286, 0.4245, 0.4988], ["Pb", "4e", 0, 0.2488, 0.25], ["Pb", "4e", 0, 0.9162, 0.25], ["O", "8f", 0.121, 0.0819, 0.1287], ["O", "8f", 0.1292, 0.4109, 0.1249], ["O", "8f", 0.131, 0.2463, 0.6285]], "relaxed_in": "r²SCAN", "starting_structure": "a calculated one from the Open Quantum Materials Database"}, "ground_state": {"method": "r²SCAN", "program": "dft", "energy_above_hull_meV_per_atom": 9, "magnetic_order": "none"}, "notes_on_the_results": {"notes": ["Of the 34.7 that the ions add to the mean permittivity, 9.35 comes from the vibration at 85 cm⁻¹ (kinetic energy 92% Li), 6.18 from that at 119 cm⁻¹ (83% Li and 16% O) and 3.61 from that at 84 cm⁻¹ (91% Li). The lowest vibration that adds 0.1 or more is at 54 cm⁻¹ (80% Pb and 16% Li), and adds 0.18. The polar vibrations' mean frequency, weighted by what each adds and taken over inverse squares, is 110 cm⁻¹.", "The lowest optical vibration's kinetic energy is 80% Pb and 12% O, and the highest one's 51% Li and 49% O.", "The structure's symmetry forbids piezoelectricity.", "The remaining notes are on the crystal's structure and ground state.", "The crystal lies 9 meV per atom above another structure of this formula, one from the Materials Project in space group C2/c too but with its atoms arranged differently."]}, "run_times": {"this_property": ["r²SCAN DFPT Γ-point phonons, permittivity and Born charges with their ground state (24 atoms, 60 k-points, further k-points of its own for the field's response): 2.1 min on 16 vCPUs (Intel Xeon).", "r²SCAN DFPT Γ-point phonons with their ground state (24 atoms, 256 k-points): 2.1 min on 16 vCPUs (AMD EPYC).", "Together these used 68 vCPU-minutes."]}}